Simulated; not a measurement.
{"kind": "the pinning of a ferroelectric domain wall by a point defect", "material": "Hf₀.₅Zr₀.₅O₂ (ordered, in planes that alternate along c)", "phase": "the polar orthorhombic phase (Pca2₁), with its long axis a, its polar and spacer layers of oxygen stacked along b, and its polar axis c. Its non-polar parent is taken as the cubic fluorite", "condition": "a bulk crystal strained across its polar axis, by +1% in both directions, with c relaxed, as in a film", "wall": "180° wall on (010), with the tetragonal pattern reversed and the polar layers in register, which is locally Pbca", "domains": "B is A under the operation (a,b,−c) about a cation's site of the cubic fluorite. The tetragonal pattern is the oxygen columns' alternating shift along a.", "route": "As the wall moves, the threefold oxygens pass through the cations' plane, into the next tetrahedron along c. A layer that is half switched shears towards the monoclinic phase, and isn't counted as a form of this wall.", "defect": "Al in place of Hf, with a charge of −1", "site": "at (0, 0, 0) of the non-polar parent's cell", "method": "Plane-wave PAW DFT at 0 K, with no applied field and no zero-point energy, in our DFT code, whose builds are named with the runs below. The main method is r²SCAN+rVV10, on whose forces the structures were relaxed. The periodic cell has 168 sites and two walls, and is 36 Å long. Its vectors are held at the clean cell's, midway through a step. The defect repeats every 7.3 Å along the wall, one to 53 Å², and every energy is for that area. A uniform background balances its charge, with no correction. Its images make a charged sheet, whose field can attract a wall that is more polarisable than a domain. One wall was put at 4 places, 5.1 Å apart. At each, the defect began on its own site, wherever the switching had carried that, and its diffusion wasn't searched. Deep in a domain the defect lies 11.4 Å or more from either wall. Each time DFT relaxed it, the learned potential PET-MAD then relaxed 11 shaken copies, and DFT tried the lowest other forms that it found, and those from the wall's other places, if any. PET-MAD also relaxed up to 8 starts each time with one nearby oxygen moved by about 1 Å. DFT tried up to three low forms from those, and any like forms from the other places, short of a hop, which lowered none of the structures. A wall's stated distance leaves out any slide or lean of under a fifth of a step. At its lowest place, the host's moves and any empty site count from a clean cell whose wall lies only about there, which can shift them by 0.1 Å or more. A climbing elastic band joins each place to the next. It began on the clean wall's path, and on another too where PET-MAD found a lower one from other orders of the moving rows. The values in r²SCAN, PBEsol, LDA and HSE06 are single points on the main method's structures, stretched to each one's own lattice, which tend to agree better than separate relaxations would. Our DFT code's energies are on a shifted 2×2×1 k-mesh, at a cutoff of 540 eV (510 in HSE06). Its search for lower electronic states was on for each of those points, which were closed shells, without spin.", "numerical_checks": "For 55 cases in AlN, GaN and ZnO, a cell of 1.5 or 2 times the area, with longer columns, changed 54 bindings by 0.012 eV on average (7% of their mean size, and 0.15 eV at most, though some under 0.04 eV rose by half or more), and one by 0.22 eV, or 46% (GaN's N vacancy with a charge of +3, which took another form in the wider cell). But the barrier through the defect, less the clean wall's, fell in 46 of the 47 that have one, on average by about 100% of its mean size, and in nine enough to change its sign. For three defects in PbTiO₃, at 2.25 times the area, those two changes were 27% and 87%. For six at HfO₂'s Pbca wall, at twice the area, they were 7% and 104%, and for a charged vacancy the second changed sign. At another of HfO₂'s (010) walls three bindings fell by 8 to 38%, most for a charged vacancy that had held the wall partway through a step. So barriers, and such bindings, hold only for the cell that is named. Other walls of fluorites, and the niobates, hadn't been compared so. In 16 cases VASP's bindings on the same structures differed by 4% on average. Three times as many shaken copies changed none of 15 defects in AlN, HfO₂ and PbTiO₃ by over 1 meV, but shakes can miss a lower form altogether. Only fluorites can have had such starts, and the method says if they did. ", "series": ["The 180° wall on (010), with the tetragonal pattern reversed and the polar layers in register, which is locally Pbca, moving so that the threefold oxygens pass through the cations' plane, into the next tetrahedron along c, in Hf₀.₅Zr₀.₅O₂ (ordered, in planes that alternate along c), a bulk crystal strained across its polar axis, by +1% in both directions, with c relaxed, as in a film, with a defect at (0, 0, 0) of the non-polar parent's cell, in a supercell of 168 sites, changing the defect", "The 180° wall on (010), with the tetragonal pattern reversed and the polar layers in register, which is locally Pbca, moving so that the threefold oxygens pass through the cations' plane, into the next tetrahedron along c, in Hf₀.₅Zr₀.₅O₂ (ordered, in planes that alternate along c), with Al in place of Hf, with a charge of −1, at (0, 0, 0) of the non-polar parent's cell, changing the biaxial strain"], "lab_check": "No measured wall energy, barrier or binding energy was found for HfO₂ or ZrO₂, so these values are unchecked. Of the first twelve 180° walls calculated in Hf₀.₅Zr₀.₅O₂, the main method's lowest is the one that is locally Pbca, which is the one that has been imaged (PMC8814215). That is a weak test, since earlier calculations agree. A preprint's line scans find more La at two of HfO₂'s walls than in the domains (arXiv:2603.15041), and our mark, set beforehand, was that La paired with a vacancy binds by over 0.05 eV at more than half of the walls. It does so at four of the six that were calculated, one of them by only 0.07 eV, and the other two give no binding, since the vacancy hops. That too is weak, as it tests only a sign, and our rule for telling a hop was settled after those runs.", "frame": "The wall lies in the xy plane, with the domain A above it and B below, and a step moves it upwards, so that B grows. From the non-polar parent, A's cations are shifted against its anions towards +x, and B's towards −x, and at a 90° wall both towards +z as well. A row is a line of atoms along x.", "meanings": "The binding energy is how far the lowest of the wall's places lies below the defect deep in the domain that it prefers. It's about zero or negative for a defect that repels the wall. The highest climb is the largest rise from any place to a later one as the wall passes, where steps beyond those calculated are taken to have the clean barrier.", "binding_energy_eV": {"r²SCAN+rVV10": 0.001, "r²SCAN": 0.001, "PBEsol": 0.001, "LDA": 0.001, "HSE06": 0.001}, "energy_deep_in_B_less_that_deep_in_A_eV": {"r²SCAN+rVV10": 0.0, "r²SCAN": 0.001, "PBEsol": 0.0, "LDA": 0.0, "HSE06": 0.001}, "clean_wall's_barrier_eV": {"r²SCAN+rVV10": 0.78, "r²SCAN": 0.82, "PBEsol": 0.762, "LDA": 0.783, "HSE06": 0.897}, "barrier_of_the_step_through_the_defect_upwards_and_downwards_eV": {"r²SCAN+rVV10": [0.912, 0.638], "r²SCAN": [0.976, 0.665], "PBEsol": [0.864, 0.62], "LDA": [0.832, 0.623], "HSE06": [1.041, 0.72]}, "highest_climb_to_pass_the_defect_upwards_and_downwards_eV": {"r²SCAN+rVV10": [1.09, 1.089], "r²SCAN": [1.174, 1.173], "PBEsol": [1.042, 1.04], "LDA": [1.018, 1.017], "HSE06": [1.265, 1.263]}, "agreement": "Every method puts the defect's binding energy to the wall within 0.02 of zero. The methods include one that is about zero for the barrier of the step through the defect, as the mean of its two directions, less the clean wall's, and span 102% of the largest value. The methods agree on the sign of the highest climb to pass the defect, in the harder direction, less the clean wall's barrier, and span 36% of the largest value.", "as_the_wall_passes": {"states": ["defect deep in A", "wall 8.9 Å below the defect", "top of band 1", "wall 3.8 Å below the defect", "top of band 2", "wall 1.3 Å above the defect", "top of band 3", "wall 6.3 Å above the defect", "defect deep in B"], "energies_eV": {"r²SCAN+rVV10": [0.0, -0.001, 0.867, 0.018, 0.93, 0.292, 1.089, 0.025, 0.0], "r²SCAN": [0.0, -0.001, 0.914, 0.022, 0.998, 0.333, 1.173, 0.03, 0.001], "PBEsol": [0.0, -0.001, 0.842, 0.014, 0.879, 0.259, 1.041, 0.019, 0.0], "LDA": [0.0, -0.001, 0.857, 0.01, 0.842, 0.218, 1.017, 0.014, 0.0], "HSE06": [0.0, -0.001, 0.999, 0.024, 1.065, 0.345, 1.264, 0.029, 0.001]}}, "in_r²SCAN+rVV10": {"clean_wall_energy_mJ_per_m2": -9, "single_domain": {"lattice_Å": {"a": 5.303, "b": 5.089, "c": 5.032}, "tensile_stress_GPa": {"a": 4.4, "b": 4.6, "c": 0.0}, "change_of_polarisation_as_the_wall_passes_by_Berry_phases_µC_per_cm2": 136.8}, "deep_in_A": {"Al in place of Hf": {"distances_to_the_nearest_counter_ions_Å": [1.89, 1.92, 1.99, 2.0, 2.02, 2.15, 2.82, 3.31], "Bader_charge": 2.59}, "furthest_move_of_a_host_atom": "O, by 0.34 Å"}, "deep_in_B": {"Al in place of Hf": {"distances_to_the_nearest_counter_ions_Å": [1.89, 1.92, 1.99, 2.0, 2.02, 2.15, 2.82, 3.31], "Bader_charge": 2.59}, "furthest_move_of_a_host_atom": "O, by 0.34 Å"}, "at_the_lowest_of_the_wall's_places": {"Al in place of Hf": {"distances_to_the_nearest_counter_ions_Å": [1.89, 1.93, 1.99, 1.99, 2.02, 2.15, 2.83, 3.32], "Bader_charge": 2.59}, "furthest_move_of_a_host_atom": "O, by 0.34 Å"}}, "from_the_last_filled_level_to_the_first_empty_one_on_the_k-mesh_deep_in_A_deep_in_B_and_at_the_lowest_place_eV": {"about": "The charged sheet bends the bands across this cell, which can narrow these by 1 eV or more, and in a squat cell its images can widen them. So they're neither the crystal's gap nor a lone defect's level.", "r²SCAN+rVV10": [4.07, 4.07, 4.08], "HSE06": [5.13, 5.13, 5.14], "with_the_walls_and_no_defect": {"r²SCAN+rVV10": 4.58, "HSE06": 5.7}}, "structure_in_r²SCAN+rVV10": {"about": "The atoms within 3.9 Å of the defect at the lowest of the wall's places, in Å from it.", "atoms": ["Al 0.000 0.000 0.000", "O -1.628 0.356 -0.899", "O 0.794 -1.012 -1.434", "O -0.909 -1.424 1.050", "O 0.789 1.579 -0.929", "O 1.343 0.730 1.319", "O -1.092 1.149 1.448", "O 1.576 -1.954 1.297", "Zr -2.351 2.160 0.106", "O -1.734 -2.303 -1.640", "Zr -2.257 -0.494 2.409", "Zr 2.620 2.105 0.071", "Hf 0.177 2.484 2.455", "Zr -2.397 -0.454 -2.569", "O 3.425 0.372 -0.914", "Zr 2.630 -0.495 2.427", "Hf 0.111 2.519 -2.588", "Zr 2.568 -0.466 -2.526", "Hf 0.101 -2.753 -2.519", "Hf 0.173 -2.823 2.444", "O 0.896 -1.089 3.548", "O -1.686 3.037 -1.621"]}, "run_times": ["r²SCAN+rVV10 relaxation of the unit cell in our DFT code, with starts or steps proposed by the learned potential PET-MAD, and its Berry phases, 2 runs (12 atoms): 55 to 118 s each on 8 vCPUs (AMD EPYC).", "r²SCAN+rVV10 relaxations and elastic bands of a clean wall in our DFT code, with starts or steps proposed by the learned potential PET-MAD and a rough term for long-range fields (84 atoms): 1,960 s on 16 vCPUs (AMD EPYC).", "r²SCAN+rVV10 single points in our DFT code, with a search for lower electronic states, 3 runs (84 to 168 atoms): 310 to 3,788 s each on 16 vCPUs (AMD EPYC, Intel Xeon).", "r²SCAN+rVV10 relaxations and elastic bands of the clean wall in the defect's cell, in our DFT code, with starts or steps proposed by the learned potential PET-MAD (168 atoms): 2,421 s on 16 vCPUs (AMD EPYC).", "r²SCAN+rVV10 relaxations of the defect with the wall at one place, in our DFT code, with starts or steps proposed by the learned potential PET-MAD, 6 runs (168 atoms): 204 to 591 s each on 16 vCPUs (AMD EPYC, Intel Xeon).", "r²SCAN+rVV10 relaxations in our DFT code, where the defect's forms at the wall's places differed, from each other's (168 atoms): 845 s on 16 vCPUs (AMD EPYC).", "a search by the learned potential PET-MAD for forms of the defect with one anion moved far, and r²SCAN+rVV10 relaxations in our DFT code of any low ones, 6 runs: 60 to 145 s each on 16 vCPUs (Intel Xeon).", "r²SCAN+rVV10 elastic bands of one step of the wall, in our DFT code, with starts or steps proposed by the learned potential PET-MAD, 3 runs (168 atoms): 1,000 to 1,174 s each on 16 vCPUs (AMD EPYC).", "r²SCAN relaxation of the unit cell in our DFT code, with starts or steps proposed by the learned potential PET-MAD, and its Berry phases, 2 runs (12 atoms): 61 to 97 s each on 8 vCPUs (AMD EPYC).", "r²SCAN single points in our DFT code, with a search for lower electronic states, 2 runs (168 atoms): 679 to 1,321 s each on 16 vCPUs (Intel Xeon).", "PBEsol relaxation of the unit cell in our DFT code, with starts or steps proposed by the learned potential PET-MAD, and its Berry phases, 2 runs (12 atoms): 62 to 91 s each on 8 vCPUs (AMD EPYC).", "PBEsol single points in our DFT code, with a search for lower electronic states, 2 runs (168 atoms): 178 to 506 s each on 16 vCPUs (AMD EPYC, Intel Xeon).", "LDA relaxation of the unit cell in our DFT code, with starts or steps proposed by the learned potential PET-MAD, and its Berry phases, 2 runs (12 atoms): 55 to 94 s each on 8 vCPUs (AMD EPYC).", "LDA single points in our DFT code, with a search for lower electronic states, 2 runs (168 atoms): 146 to 436 s each on 16 vCPUs (AMD EPYC, Intel Xeon).", "HSE06 relaxation of the unit cell in our DFT code, with starts or steps proposed by the learned potential PET-MAD, 2 runs (12 atoms): 60 to 105 s each on 8 vCPUs (AMD EPYC).", "HSE06 single points in our DFT code, with a search for lower electronic states (168 atoms): 97 s on one H100.", "HSE06 single points in our DFT code, with a search for lower electronic states (168 atoms): 15,179 s on 16 vCPUs (Intel Xeon)."]}